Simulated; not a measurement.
{"formula": "ZnBe3O4", "space_group": "I-42m", "property": "band gap under pressure", "method": {"name": "r²SCAN, from cells of slightly less and more volume with the shape and atoms relaxed, at 0 K", "program": "dft", "known_error": "In our tests of r²SCAN on nine mostly stiff crystals without moments, the gap's dE/d ln V was on average 1.0 eV from the measured one and its dE/dP 7 meV per GPa, though a soft crystal's error per GPa can be many times that."}, "notes": ["The remaining notes are on the crystal's structure and ground state.", "The gap in r²SCAN is typically 20 to 30% too narrow, by our tests."], "structure": {"cell": {"a": 4.021, "c": 7.839}, "sites": [["Zn", "2a", 0, 0, 0], ["Be", "2b", 0, 0, 0.5], ["Be", "4d", 0, 0.5, 0.25], ["O", "8i", 0.2209, 0.2209, 0.3631]], "relaxed_in": "r²SCAN", "starting_structure": "a calculated one from the Materials Project"}, "values": {"gap_slope_with_pressure_meV_per_GPa": 31.3, "gap_slope_with_log_volume_eV": -6.32, "least_direct_gap_slope_with_log_volume_eV": -6.32, "hydrostatic_bulk_modulus_GPa": 202}, "ground_state": {"method": "r²SCAN", "program": "dft", "energy_above_hull_meV_per_atom": 83, "band_gap_eV": 5.16, "magnetic_order": "none"}, "notes_on_the_results": {"notes": ["With 2% less and more volume (steps of 0.02 in ln V), and the shape and atoms relaxed, the pressure changes by +4.19 and −3.88 GPa, which is a bulk modulus of 202 GPa. Each 1% of volume changes a by 0.31% and c by 0.38%.", "The r²SCAN gap changes by +127 meV when squeezed and by −125 meV when stretched, so dE/d ln V is −6.32 eV and dE/dP is 31.3 meV per GPa.", "The gap stays direct, so the least direct gap has nearly the same slope."]}, "run_times": {"this_property": ["r²SCAN relaxation in a fixed cell, 5 runs (8 atoms, 600 k-points): from 6 s (1 step) to 10 s (3 steps) on 4 vCPUs (AMD EPYC), summing to 41 s.", "r²SCAN single point with band energies, 3 runs (8 atoms, 128 k-points): from 5 s (bands at 38 k-points) to 5 s (bands at 49 k-points) on 4 vCPUs (AMD EPYC), summing to 15 s.", "Together these used 3.7 vCPU-minutes."]}}